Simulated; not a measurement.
{"material": "amorphous SiO₂/largely crystalline HfO₂ with an oxide layer of 50% Al and 50% Ho, at 10.9×10¹⁴ cations/cm²", "family": "thinner and thicker dipole layers between amorphous silica and largely crystalline hafnia", "design": {"dopant": "Al", "codopant": "Ho", "share": 50, "cations": 12}, "added_cations_1e14_per_cm2": {"Al": 5.44, "Ho": 5.44}, "method": "Learned potentials made this structure. NEP89 quenched the two films, and PET-MAD relaxed them, and then, with every mass set to 25 u, melted the middle of the stack at 5000 K, held it at 3200 K for 4.5 ps, cooled it to 1400 K in 9 ps and then to 100 K, and relaxed it. r²SCAN in our DFT code at 500 eV (PAW, Γ point, dipole correction) then relaxed it for up to 12 steps, towards 0.12 eV/Å. Atoms tagged 0 stayed where the potentials put them, and those tagged 2 moved as one body. The undoped stacks' and crystalline oxides' values were calculated beforehand in our DFT code, with the same PAW files. A threshold shift is the vacuum step of a blank, which is the same stack with a layer of HfO₂, less this stack's. The learned potential is poor for open 4f shells, so it melted Y in place of Ho, and only the DFT relaxation tells the two apart. There Ho is trivalent, with its 4f electrons held in the core, so their levels are left out of the gap. The blank's layer has as many cations as this one. What HSE06 adds to the blank is taken from a blank with eight. No cell was tested for whether bonds still join the silica to the hafnia.", "check_against_measurements": "At this dose the method failed its check. With La, Al and Y, mean shifts from the blank were 0.37 V off, where predicting no shift gives 0.29, though the three came out in the measured order. From the stack with no layer, which wasn't the check's zero, they were 0.20 V off. The measured values were interpolated or scaled from other doses, and the other elements and quantities are unchecked at this one. Measured with Al alone, in other stacks: +40 mV for each 10¹⁴/cm² (Suarez-Segovia et al., IEEE Electron Device Letters), and +0.12 V for 0.56 nm of its oxide (Zheng et al., IEEE Transactions on Electron Devices, 2022). No measured shift was compared for Ho.", "limits": "There is no silicon channel, gate metal or fixed charge, and the layer was put at the interface by hand. The potentials have no explicit long-range electrostatics. PET-MAD's energies favour large dipoles more than r²SCAN's do, so it probably exaggerates differences between layers. The slab's free faces can set its gap. The melt's height is fixed by an assumed volume for each oxide, which the added thickness mostly repeats.", "note": "This is one small glass. Its step scatters from glass to glass by 0.6 to 1.2 V, depending on the layer, so only the mean of many is a prediction. A state's shares are as our DFT code divides it among the atoms, and another division would give other shares.", "caution": "Some of these results are doubtful; see the notes after them.", "zero_of_the_shifts": "The blank only adds HfO₂ to HfO₂, which should shift nothing, yet its vacuum step lies 0.41 ± 0.05 V from that of the stack with no layer, for an unknown cause. So the zero of these shifts is unsure by about that much, and those from the blank were mostly more negative than the measured ones. This layer's mean shift is negative from the blank and positive from the stack with no layer, so the calculation doesn't show which way it moves a threshold.", "threshold_shift_of_all_cells_V": {"mean": -0.282, "standard_error": 0.087, "cells": 128, "mean_from_the_stack_with_no_layer": 0.128}, "r2SCAN": {"vacuum_step_hafnia_less_silica_eV": -1.537, "slab_gap_eV": 4.083, "highest_filled_state_shares": {"O": 0.95, "Si": 0.03, "Hf": 0.0, "Al": 0.0, "Ho": 0.02}, "lowest_empty_state_shares": {"O": 0.39, "Si": 0.0, "Hf": 0.61, "Al": 0.0, "Ho": 0.0}, "threshold_shift_V": 0.469, "largest_force_left_eV_per_angstrom": 0.048, "dopants": {"Al": {"effective_coordination_number": 3.97, "oxygen_bond_angstrom": 1.777, "share_of_its_oxygens_on_Si": 0.27, "share_of_its_oxygens_on_Hf": 0.59}, "Ho": {"effective_coordination_number": 5.43, "oxygen_bond_angstrom": 2.277, "share_of_its_oxygens_on_Si": 0.54, "share_of_its_oxygens_on_Hf": 0.38}}, "Si_O_Si_bridges": 40, "oxygens_on_one_Si": 16, "O_O_bonds": 0}, "structure_from_the_learned_potentials": {"cell_angstrom": [10.5, 10.5, 30.0], "elements": "O O Si O Si O Si O O O O Si O Si O O Si O O O O O O Si O O O O Si O O O Si Si Si O O Si O O Si O Si O O Si Si O O Si O Si Si O Si Si O O O O O O O O O O O Si O O Si Si Hf O O Hf O Hf Hf O O O O O O Hf O Hf O O O O O Hf Hf O Hf Hf O O Hf Hf O O Hf Hf Hf O O Hf O Hf O O O O O O Hf Hf O O O Hf O Hf O O O O O O O O O O O O Hf O O O Hf Hf Al O Ho Ho Al O O O O O O Ho O O Al O Al Ho O O Al O Ho O Ho O Al O O O", "tags": "111000110001001010101111110011110111101001001100010100001011100110110101222222112212222211212222122111211211212111222212121211211121111121121121111111111111111111111111111111", "positions_angstrom": [[7.064, 2.99, 10.392], [0.97, 6.263, 12.14], [2.015, 7.129, 11.264], [10.055, 2.446, 9.051], [4.059, 4.326, 6.101], [10.076, 6.903, 7.892], [5.831, 9.037, 13.835], [5.864, 0.509, 10.593], [9.13, 8.247, 6.014], [6.52, 6.773, 7.855], [8.006, 0.011, 5.946], [5.316, 0.9, 12.103], [5.602, 4.932, 6.035], [1.937, 6.441, 5.793], [1.287, 7.538, 9.847], [5.473, 0.71, 6.683], [4.928, 6.515, 10.515], [7.048, 4.171, 8.087], [5.304, 7.85, 9.676], [9.766, 10.467, 7.799], [6.846, 1.552, 12.465], [2.537, 8.282, 12.265], [4.042, 1.823, 12.072], [3.022, 3.032, 12.457], [4.742, 2.887, 9.161], [0.792, 8.817, 14.86], [3.003, 5.303, 5.255], [2.064, 6.485, 7.418], [0.058, 9.735, 13.661], [5.895, 6.609, 11.871], [1.855, 3.432, 9.195], [4.708, 7.892, 14.001], [3.913, 1.186, 6.527], [7.347, 7.426, 11.77], [6.088, 3.785, 9.348], [7.064, 8.642, 12.831], [4.873, 10.179, 13.076], [9.46, 9.825, 6.309], [5.547, 5.179, 9.89], [7.665, 1.368, 8.14], [1.809, 9.397, 6.05], [7.75, 7.877, 10.224], [6.841, 5.403, 7.032], [6.835, 9.361, 8.059], [3.17, 9.558, 19.85], [0.602, 3.132, 10.284], [6.793, 7.977, 8.914], [0.389, 10.054, 5.525], [3.007, 0.001, 5.818], [3.098, 2.104, 15.396], [3.948, 2.685, 5.808], [3.251, 3.027, 8.487], [1.074, 7.456, 8.253], [0.328, 6.162, 5.488], [9.141, 1.09, 8.815], [9.542, 6.713, 6.366], [8.613, 0.722, 10.361], [3.537, 4.511, 7.581], [1.703, 2.802, 11.521], [3.902, 4.358, 12.584], [9.963, 3.86, 11.164], [3.166, 1.264, 7.973], [1.465, 8.93, 7.613], [7.814, 1.954, 15.502], [3.367, 6.354, 10.774], [2.218, 7.992, 5.288], [8.516, 6.376, 12.152], [7.223, 1.413, 10.827], [8.254, 5.712, 6.252], [9.922, 2.968, 14.342], [6.946, 0.243, 7.189], [9.35, 1.701, 15.204], [9.873, 8.809, 24.308], [2.869, 2.312, 22.739], [8.118, 4.716, 24.735], [8.122, 0.901, 23.22], [9.867, 2.314, 22.736], [4.62, 0.901, 23.223], [3.093, 6.629, 16.722], [8.044, 1.237, 21.1], [2.87, 7.559, 22.723], [1.121, 9.953, 24.74], [8.203, 8.914, 20.873], [8.124, 9.958, 24.741], [9.871, 5.032, 22.92], [6.372, 8.81, 24.312], [6.37, 10.286, 22.93], [1.123, 6.147, 23.203], [6.133, 4.396, 19.266], [6.505, 1.4, 18.953], [4.618, 9.957, 24.745], [1.005, 8.832, 20.919], [9.876, 7.56, 22.72], [2.872, 3.565, 24.321], [6.37, 3.568, 24.316], [8.119, 2.272, 24.692], [2.813, 2.634, 20.613], [9.869, 3.566, 24.318], [9.872, 10.286, 22.924], [8.122, 6.353, 21.088], [8.071, 10.404, 19.458], [8.055, 5.2, 18.834], [4.622, 2.27, 24.696], [9.869, 6.182, 19.14], [6.594, 7.673, 20.629], [1.121, 0.9, 23.218], [1.187, 5.164, 19.112], [1.39, 9.941, 17.586], [1.121, 7.511, 24.678], [9.839, 7.641, 20.56], [1.121, 4.71, 24.736], [2.72, 9.21, 13.987], [2.107, 1.623, 18.896], [2.892, 5.715, 14.952], [6.371, 5.033, 22.915], [8.124, 7.517, 24.674], [6.366, 2.312, 22.736], [2.873, 5.03, 22.922], [2.726, 7.747, 20.601], [8.122, 6.15, 23.201], [3.107, 4.326, 19.276], [4.622, 4.714, 24.737], [0.07, 3.49, 18.57], [2.871, 8.808, 24.311], [1.172, 1.166, 21.162], [9.964, 2.57, 20.568], [1.117, 2.267, 24.693], [4.646, 6.552, 20.84], [9.874, 1.029, 19.243], [9.852, 8.628, 12.743], [6.373, 7.563, 22.722], [2.95, 0.456, 15.366], [1.181, 6.364, 20.993], [6.013, 9.348, 19.685], [8.297, 3.644, 20.247], [2.614, 6.913, 18.797], [4.625, 7.516, 24.674], [7.018, 6.96, 18.802], [6.416, 2.649, 20.548], [2.871, 10.284, 22.927], [1.357, 5.47, 17.073], [1.11, 3.742, 20.832], [4.622, 6.149, 23.201], [1.095, 10.317, 19.558], [4.685, 10.491, 19.472], [10.211, 1.344, 16.556], [6.471, 8.142, 16.967], [9.832, 9.334, 16.687], [0.85, 2.171, 17.672], [3.085, 8.49, 16.033], [4.63, 3.646, 21.14], [4.573, 1.175, 20.825], [7.785, 9.996, 17.488], [1.376, 10.49, 13.134], [1.985, 2.758, 16.415], [6.21, 1.138, 16.579], [9.826, 5.76, 14.324], [6.202, 9.669, 15.265], [4.615, 4.939, 19.948], [5.034, 6.453, 16.595], [10.049, 6.905, 12.908], [4.937, 5.642, 14.042], [4.48, 10.452, 17.695], [8.339, 7.593, 16.016], [2.987, 10.015, 16.898], [8.334, 4.959, 16.95], [1.103, 4.488, 15.116], [9.482, 0.196, 14.446], [8.63, 4.137, 12.89], [9.849, 9.041, 18.971], [8.347, 5.894, 15.465], [7.146, 5.228, 14.312], [4.624, 2.431, 15.701], [2.48, 2.774, 14.016]]}, "structure_after_r2SCAN": {"cell_angstrom": [10.5, 10.5, 30.0], "elements": "O O Si O Si O Si O O O O Si O Si O O Si O O O O O O Si O O O O Si O O O Si Si Si O O Si O O Si O Si O O Si Si O O Si O Si Si O Si Si O O O O O O O O O O O Si O O Si Si Hf O O Hf O Hf Hf O O O O O O Hf O Hf O O O O O Hf Hf O Hf Hf O O Hf Hf O O Hf Hf Hf O O Hf O Hf O O O O O O Hf Hf O O O Hf O Hf O O O O O O O O O O O O Hf O O O Hf Hf Al O Ho Ho Al O O O O O O Ho O O Al O Al Ho O O Al O Ho O Ho O Al O O O", "tags": "111000110001001010101111110011110111101001001100010100001011100110110101222222112212222211212222122111211211212111222212121211211121111121121121111111111111111111111111111111", "positions_angstrom": [[7.07, 2.928, 10.38], [1.085, 6.062, 12.043], [2.073, 6.973, 11.163], [10.055, 2.446, 9.051], [4.059, 4.326, 6.101], [10.076, 6.903, 7.892], [5.863, 8.867, 13.675], [5.885, 0.395, 10.415], [9.13, 8.247, 6.014], [6.52, 6.773, 7.855], [8.006, 0.011, 5.946], [5.285, 0.707, 11.924], [5.602, 4.932, 6.035], [1.937, 6.441, 5.793], [1.288, 7.492, 9.833], [5.473, 0.71, 6.683], [4.957, 6.461, 10.454], [7.048, 4.171, 8.087], [5.314, 7.843, 9.685], [9.766, 10.467, 7.799], [6.768, 1.392, 12.361], [2.649, 8.116, 12.118], [3.98, 1.577, 11.86], [3.087, 2.866, 12.279], [4.753, 2.859, 9.135], [0.8, 8.616, 14.624], [3.003, 5.303, 5.255], [2.064, 6.485, 7.418], [0.091, 9.517, 13.395], [5.936, 6.511, 11.798], [1.86, 3.438, 9.137], [4.786, 7.694, 13.855], [3.913, 1.186, 6.527], [7.413, 7.29, 11.685], [6.104, 3.743, 9.33], [7.147, 8.51, 12.736], [4.882, 9.966, 12.883], [9.46, 9.825, 6.309], [5.598, 5.15, 9.83], [7.665, 1.368, 8.14], [1.809, 9.397, 6.05], [7.795, 7.816, 10.168], [6.841, 5.403, 7.032], [6.835, 9.361, 8.059], [3.248, 9.22, 19.533], [0.622, 3.126, 10.226], [6.793, 7.977, 8.914], [0.389, 10.054, 5.525], [3.007, 0.001, 5.818], [3.164, 1.913, 15.216], [3.948, 2.685, 5.808], [3.262, 3.019, 8.461], [1.074, 7.456, 8.253], [0.328, 6.162, 5.488], [9.141, 1.09, 8.815], [9.542, 6.713, 6.366], [8.634, 0.687, 10.348], [3.537, 4.511, 7.581], [1.709, 2.71, 11.428], [4.048, 4.134, 12.367], [10.01, 3.886, 11.101], [3.166, 1.264, 7.973], [1.465, 8.93, 7.613], [7.851, 1.727, 15.245], [3.4, 6.204, 10.626], [2.218, 7.992, 5.288], [8.534, 6.18, 12.008], [7.201, 1.328, 10.744], [8.254, 5.712, 6.252], [9.961, 2.733, 14.089], [6.946, 0.243, 7.189], [9.377, 1.452, 14.918], [9.974, 8.461, 23.978], [2.97, 1.964, 22.409], [8.219, 4.368, 24.404], [8.222, 0.554, 22.889], [9.968, 1.966, 22.406], [4.721, 0.554, 22.892], [3.154, 6.376, 16.433], [8.156, 0.912, 20.782], [2.97, 7.212, 22.392], [1.222, 9.606, 24.41], [8.28, 8.579, 20.563], [8.225, 9.61, 24.41], [9.972, 4.684, 22.59], [6.472, 8.463, 23.982], [6.47, 9.938, 22.6], [1.223, 5.799, 22.872], [6.234, 4.075, 18.956], [6.604, 1.104, 18.662], [4.718, 9.609, 24.415], [1.096, 8.49, 20.608], [9.977, 7.212, 22.39], [2.972, 3.217, 23.99], [6.471, 3.22, 23.986], [8.22, 1.924, 24.362], [2.912, 2.308, 20.291], [9.97, 3.218, 23.988], [9.973, 9.938, 22.594], [8.206, 6.021, 20.755], [8.163, 10.085, 19.167], [8.154, 4.886, 18.549], [4.723, 1.922, 24.366], [9.969, 5.863, 18.841], [6.678, 7.337, 20.3], [1.222, 0.553, 22.888], [1.275, 4.834, 18.799], [1.429, 9.69, 17.283], [1.222, 7.163, 24.348], [9.928, 7.321, 20.24], [1.222, 4.362, 24.406], [2.762, 9.054, 13.808], [2.193, 1.301, 18.584], [2.953, 5.462, 14.681], [6.472, 4.685, 22.584], [8.224, 7.17, 24.344], [6.467, 1.965, 22.405], [2.974, 4.682, 22.592], [2.815, 7.406, 20.291], [8.222, 5.803, 22.87], [3.197, 3.988, 18.96], [4.723, 4.366, 24.406], [0.132, 3.171, 18.291], [2.971, 8.46, 23.98], [1.257, 0.833, 20.838], [10.061, 2.249, 20.256], [1.217, 1.919, 24.363], [4.74, 6.213, 20.511], [9.97, 0.723, 18.909], [9.927, 8.382, 12.482], [6.474, 7.215, 22.392], [3.012, 0.265, 15.159], [1.284, 6.029, 20.672], [6.1, 9.014, 19.348], [8.393, 3.333, 19.975], [2.715, 6.579, 18.497], [4.725, 7.169, 24.344], [7.114, 6.649, 18.476], [6.526, 2.346, 20.241], [2.972, 9.937, 22.596], [1.417, 5.19, 16.779], [1.211, 3.41, 20.529], [4.722, 5.801, 22.871], [1.17, 9.986, 19.261], [4.759, 10.149, 19.187], [10.249, 1.041, 16.248], [6.523, 7.922, 16.732], [9.869, 9.106, 16.398], [0.88, 1.834, 17.394], [3.11, 8.258, 15.796], [4.728, 3.317, 20.818], [4.658, 0.826, 20.526], [7.862, 9.737, 17.202], [1.412, 10.294, 12.917], [1.996, 2.528, 16.182], [6.279, 0.914, 16.359], [9.865, 5.515, 14.119], [6.213, 9.508, 15.098], [4.705, 4.603, 19.617], [5.096, 6.228, 16.31], [10.104, 6.659, 12.711], [5.019, 5.464, 13.842], [4.566, 10.17, 17.426], [8.368, 7.37, 15.773], [3.049, 9.782, 16.663], [8.452, 4.67, 16.674], [1.153, 4.248, 14.846], [9.475, -0.028, 14.123], [8.619, 3.939, 12.749], [9.922, 8.731, 18.668], [8.402, 5.675, 15.25], [7.182, 5.02, 14.122], [4.681, 2.22, 15.559], [2.581, 2.607, 13.839]]}, "notes_on_the_results": {"known_limit": "Where our DFT code holds a lanthanide's 4f shell in the core, it uses pslibrary's PAW files with an added f projector. That projector was set by agreement with VASP, so a repeat in VASP isn't wholly independent. "}, "run_times": ["melt and quench of 2 cells with the learned potential PET-MAD, 64 runs (174 atoms): 2,247 to 5,195 s each on 4 vCPUs (AMD EPYC, Intel Xeon).", "r²SCAN relaxation in our DFT code, 128 runs (174 atoms): 154 to 872 s each on 16 vCPUs (AMD EPYC, Intel Xeon).", "HSE06 single point in our DFT code, 4 runs (174 atoms): 819 to 1,365 s each on 16 vCPUs (AMD EPYC, Intel Xeon)."]}